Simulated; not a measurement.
{"formula": "Pd4Au4Zn", "space_group": "I4/mmm", "property": "relaxed structure and formation energy", "method": {"name": "r²SCAN", "program": "dft", "known_error": "On alloys and other crystals with few anions or none in our tests, it missed measured formation enthalpies by 0.05 eV per atom and volumes by 1.5% on average. Its competing phases and elements may have used any of our builds. Put on one zero, their energies agreed within 0.13 meV per atom in nine of ten, but about one magnetic run in fifty ended in another state."}, "notes": ["A learned potential took the relaxation's first steps, and DFT finished it. No distortion of lower symmetry was looked for, except any that an order of spins or orbitals brings, so the crystal may be unstable against one.", "The values with spin–orbit coupling rest on a further run, with no atom moved. All the others leave it out.", "The hull is built from a list of measured and predicted phases of these elements, in the same method. Most of those were relaxed by a learned potential and then loosely by DFT, which in a few left the potential's cell as it was.", "In our tests the cohesive energies of 22 transition metals missed by 0.4 eV per atom on average, and a compound carries its elements' errors in proportion.", "The states at the Fermi level are averaged over about 0.1 eV.", "The formation energy is relative to fcc Pd (ferromagnetic in r²SCAN, unlike the real metal; the moments lower that metal by about 10 meV per Pd atom), fcc Au and hcp Zn.", "Our list of phases has no other structure of this formula, so none was compared."], "values": {"formation_energy_eV_per_atom": -0.19, "energy_above_hull_meV_per_atom": 48, "cohesive_energy_eV_per_atom": 3.7, "band_gap_eV": 0.0, "states_at_fermi_level_per_eV_per_atom": 0.34, "unenhanced_sommerfeld_coefficient_mJ_per_K2_per_mol_of_atoms": 0.81, "density_g_per_cm3": 14.86, "volume_Å3_per_atom": 15.88, "magnetic_order": "none", "formation_energy_with_spin_orbit_eV_per_atom": -0.2, "band_gap_with_spin_orbit_eV": 0.0, "states_at_fermi_level_with_spin_orbit_per_eV_per_atom": 0.35, "dimensions_of_bonding": 3, "is_polar": false, "nearest_neighbours_Å": {"Au–Au": 2.77, "Pd–Zn": 2.77}, "neighbours": {"Pd": "1 Zn at 2.77 Å, 6 Au (2 at 2.79 and 4 at 2.83 Å) and 5 Pd (1 at 2.83 and 4 at 2.86 Å) [cuboctahedron]", "Au": "4 Au (2 at 2.77 and 2 at 2.85 Å), 6 Pd (2 at 2.79 and 4 at 2.83 Å) and 2 Zn at 2.83 Å [cuboctahedron]", "Zn": "4 Pd at 2.77 Å and 8 Au at 2.83 Å [cuboctahedron]"}, "lowest_mixture_of_other_formulas": [{"formula": "Pd2AuZn", "space_group": "P4/mmm", "share_of_atoms": 0.444, "formation_energy_eV_per_atom": -0.401, "structure_is_from": "Alexandria"}, {"formula": "Pd4Au7", "space_group": "P-1", "share_of_atoms": 0.407, "formation_energy_eV_per_atom": -0.107, "structure_is_by_analogy": true}, {"formula": "PdAu", "space_group": "I4_1/amd", "share_of_atoms": 0.148, "formation_energy_eV_per_atom": -0.111, "structure_is_from": "our own calculations"}], "energy_above_that_mixture_meV_per_atom": 48}, "structure": {"cell": {"a": 8.358, "c": 4.092}, "sites": [["Pd", "8i", 0.331, 0, 0], ["Au", "8h", 0.3341, 0.3341, 0], ["Zn", "2a", 0, 0, 0]], "relaxed_in": "r²SCAN", "before_relaxation": {"source": "a calculated one from the Alexandria database", "space_group": "I4/mmm", "cell": {"a": 8.481, "c": 4.101}, "sites": [["Pd", "8i", 0.3323, 0, 0], ["Au", "8h", 0.3343, 0.3343, 0], ["Zn", "2a", 0, 0, 0]]}}, "notes_on_the_results": {"notes": ["No lower state came from starting with parallel spins."]}, "run_times": {"relaxation_and_ground_state": ["The learned potential PET-MAD, first guess at the structure, which DFT may not use (9 atoms): 12 s on 4 vCPUs (Intel Xeon).", "r²SCAN single point, 5 runs (9 atoms): from 9 s (81 k-points, spin-polarised) to 17 s (648 k-points) on 4 vCPUs (AMD EPYC), summing to 64 s.", "r²SCAN relaxation (9 atoms, 320 k-points, 5 steps): 17 s on 4 vCPUs (AMD EPYC).", "r²SCAN relaxation (9 atoms, 648 k-points, 5 steps): 8 s on 16 vCPUs (AMD EPYC).", "r²SCAN single point with band energies (9 atoms, 320 k-points, bands at 150 k-points): 10 s on 16 vCPUs (AMD EPYC).", "r²SCAN single point with density of states (9 atoms, 192 k-points, 1,536-point k-mesh for the density of states): 21 s on 4 vCPUs (AMD EPYC).", "r²SCAN+SOC single point with density of states (9 atoms, 192 k-points, 1,536-point k-mesh for the density of states): 31 s on 16 vCPUs (AMD EPYC).", "Together these used 21 vCPU-minutes."]}}